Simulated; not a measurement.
{"formula": "(S8)3(AsBr3)", "space_group": "R3m", "property": "electric field gradients and quadrupole couplings", "method": {"name": "r²SCAN+rVV10", "program": "dft", "known_error": "In our tests on 74 crystals, 83 quadrupole couplings of various elements lay typically 10% from the measured ones, and within 25% four times in five, though small ones can be far off."}, "notes": ["The gradients are for atoms at rest. Vzz is the tensor's principal value of largest size. A coupling is the size of eQVzz/h, for the isotope's tabulated quadrupole moment Q (Stone, IAEA, INDC(NDS)-0833, 2021). A site's number counts its element's sites in the structure's order.", "The remaining notes are on the crystal's structure and ground state.", "In a crystal of molecules, the gap in r²SCAN+rVV10 was typically 35 to 45% narrower than by G₀W₀ in our tests."], "structure": {"cell": {"a": 24.404, "c": 4.297}, "sites": [["As", "3a", 0, 0, 0.0378], ["S", "9b", 0.0906, 0.9094, 0.1595], ["S", "9b", 0.2026, 0.7974, 0.235], ["S", "18c", 0.0367, 0.2105, 0.3982], ["S", "18c", 0.0399, 0.4235, 0.868], ["S", "18c", 0.1168, 0.3684, 0.4568], ["Br", "9b", 0.284, 0.716, 0.4447]], "relaxed_in": "r²SCAN+rVV10", "starting_structure": "a guess, made by putting other elements into another crystal's structure, and relaxing or resizing it with learned potentials"}, "values": {"sites": {"As": {"Vzz_1e21_V_per_m2": -15.1, "asymmetry": 0.0, "isotope": "75As", "quadrupole_coupling_size_MHz": 113, "highest_NQR_line_MHz": 56.7}, "S1": {"Vzz_1e21_V_per_m2": -25.6, "asymmetry": 0.56, "isotope": "33S", "quadrupole_coupling_size_MHz": 43.0, "highest_NQR_line_MHz": 22.6}, "S2": {"Vzz_1e21_V_per_m2": -25.5, "asymmetry": 0.55, "isotope": "33S", "quadrupole_coupling_size_MHz": 42.8, "highest_NQR_line_MHz": 22.5}, "S3": {"Vzz_1e21_V_per_m2": -25.8, "asymmetry": 0.55, "isotope": "33S", "quadrupole_coupling_size_MHz": 43.3, "highest_NQR_line_MHz": 22.7}, "S4": {"Vzz_1e21_V_per_m2": -26.0, "asymmetry": 0.54, "isotope": "33S", "quadrupole_coupling_size_MHz": 43.6, "highest_NQR_line_MHz": 22.9}, "S5": {"Vzz_1e21_V_per_m2": -25.8, "asymmetry": 0.56, "isotope": "33S", "quadrupole_coupling_size_MHz": 43.3, "highest_NQR_line_MHz": 22.8}, "Br": {"Vzz_1e21_V_per_m2": 55.3, "asymmetry": 0.0, "Vzz_axis": "towards a neighbouring As", "isotope": "79Br", "quadrupole_coupling_size_MHz": 412, "highest_NQR_line_MHz": 206}}}, "ground_state": {"method": "r²SCAN+rVV10", "program": "dft", "energy_above_hull_meV_per_atom": 1, "magnetic_order": "none"}, "notes_on_the_results": {"notes": ["Among the atoms of Br, Vzz lies along 3 different directions.", "By Löwdin's projections, Br's p orbital along the axis of Vzz holds 1.37 electrons, and the two across it 1.92 each on average. These counts move charge from anions to cations, so they compare only between sites with like neighbours, and to about 0.03 electron. In our tests such counts followed large changes of a gradient, but not always those of about 10%."]}, "run_times": {"this_property": ["r²SCAN+rVV10 single point with electric field gradients (28 atoms, 64 k-points): 14 s on 16 vCPUs (AMD EPYC).", "r²SCAN+rVV10 single point (28 atoms, 64 k-points): 51 s on 16 vCPUs (Intel Xeon).", "Together these used 17 vCPU-minutes."]}}